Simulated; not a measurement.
{"formula": "C5H3CuIN3S", "space_group": "P2_1/c", "property": "refractive index and optical absorption", "method": {"name": "r²SCAN+rVV10 by independent particles, moved to HSE06's gap, without excitons, local fields, phonons or spin–orbit coupling", "program": "dft", "known_error": "In our tests on 54 crystals with direct gaps over 1.2 eV, it missed the refractive index measured below the gap by 3% on average, while Abbe numbers were about a quarter too high, and absorption near the edge was often only half the measured."}, "notes": ["Local fields would lower the index and the absorption most for light polarised perpendicular to its layers. In our tests on four layered semiconductors, that index less the one within the layers was 0.2 to 0.6 too high, so a large birefringence may be half the real one, and a small one many times too small or of the wrong sign. If p, d or f levels of I form a band edge, spin–orbit coupling mixes them, which can brighten a weak or forbidden transition, though not one that parity forbids, and can shrink the spread between polarisations.", "The onsets share the error of HSE06's gap. In our tests on 80 compounds of Cu or Ag, HSE06 missed the measured gap by 0.35 eV on average, and was usually too narrow.", "Coordinates of k are in the reciprocal axes of the conventional cell.", "The remaining notes are on the crystal's structure and ground state.", "r²SCAN+rVV10 puts Cu's and Ag's filled d levels too high, so such a compound's gap is typically 0.6 to 1.1 eV too narrow, and can close."], "structure": {"cell": {"a": 10.358, "b": 7.543, "c": 10.98, "beta": 106.46}, "sites": [["Cu", "4e", 0.0496, 0.1494, 0.0635], ["C", "4e", 0.0647, 0.7057, 0.7293], ["C", "4e", 0.2114, 0.0744, 0.4919], ["C", "4e", 0.2622, 0.1457, 0.9392], ["C", "4e", 0.3018, 0.0051, 0.4326], ["C", "4e", 0.3529, 0.2187, 0.881], ["N", "4e", 0.0148, 0.7537, 0.8068], ["N", "4e", 0.1922, 0.2501, 0.4959], ["N", "4e", 0.3734, 0.1087, 0.3775], ["H", "4e", 0.1548, 0.5106, 0.0375], ["H", "4e", 0.2454, 0.004, 0.9397], ["H", "4e", 0.3181, 0.6369, 0.9301], ["S", "4e", 0.1359, 0.6405, 0.6211], ["I", "4e", 0.4632, 0.0516, 0.7941]], "relaxed_in": "r²SCAN+rVV10", "starting_structure": "a measured one from the Crystallography Open Database"}, "values": {"refractive_index_at_long_wavelengths": 1.98, "electronic_permittivity": 3.92, "refractive_index_at_589_nm": 2.08, "refractive_index_at_589_nm_by_polarisation": {"at 50° from a": 1.8, "along b": 2.07, "at 34° from c": 2.35}, "birefringence_at_long_wavelengths": 0.489, "birefringence_at_589_nm": 0.554, "abbe_number": null, "onset_of_direct_absorption_at_1_per_μm_eV": 2.53, "onset_above_band_gap_eV": 0.13, "onset_of_direct_absorption_at_10_per_μm_eV": 3.97, "direct_absorption_at_589_nm_per_μm": 0, "efficiency_of_an_ideal_solar_cell_0.5_μm_thick_by_direct_absorption_percent": 10.9}, "ground_state": {"method": "r²SCAN+rVV10", "program": "dft", "energy_above_hull_meV_per_atom": 345, "magnetic_order": "none"}, "notes_on_the_results": {"notes": ["Every transition is moved up by 1.07 eV, which makes the least direct gap 2.44 eV, as in HSE06. The band gap in HSE06 is 2.40 eV, and without phonons nothing is absorbed between the two.", "The transition across r²SCAN+rVV10's least direct gap, at the zone-boundary point k = (0.5, 0, 0), is weak: its Kane energy 2|p|²/m is 0.01 eV, as a mean over polarisations. The first transition at that point whose mean Kane energy is 1 eV or more lies 1.90 eV higher.", "Some polarisation reaches 1 per μm at 2.48 eV, and at 2.75 eV all of them do, a spread of 0.26 eV. The first polarisation lies at 4° from a and the last nearly perpendicular to the ab plane, 89° apart.", "Up to 9 eV, the mean ε₂, smoothed by 0.1 eV, has 5 peaks, of which the lowest in energy and the most prominent are 0.50 at 2.9 eV, 4.2 at 5.0 eV, 3.7 at 7.4 eV and 3.6 at 8.5 eV.", "The mean index rises by 0.1347 from 656 to 486 nm, for an Abbe number of 8.1, which doesn't count, since the crystal absorbs at or near those wavelengths.", "Sunlight (AM1.5G) offers 7.4 mA/cm² above the band gap of 2.40 eV, of which a film 500 nm thick on a mirror, with no reflection at its front, absorbs 5.6. With only the radiative loss of a perfect absorber with that gap, a film's efficiency would be 10.9%.", "The remaining notes are on the crystal's structure and ground state.", "Its volume ends 6% smaller than in the measured structure from which it began. The calculation leaves out thermal and zero-point expansion."]}, "run_times": {"this_property": ["HSE06 single point with band energies (56 atoms, 12 k-points, bands at 6 k-points): 44 s on 32 vCPUs (AMD EPYC).", "r²SCAN+rVV10 single point with independent-particle optics (56 atoms, 24 k-points, 12-point k-mesh for the optics, 332 bands, k·p interpolation between the k-points): 36 s on 16 vCPUs (AMD EPYC).", "r²SCAN+rVV10 single point with independent-particle optics (56 atoms, 24 k-points, 1 k-point for the optics, 72 empty bands): 46 s on 16 vCPUs (AMD EPYC).", "Together these used 45 vCPU-minutes."]}}